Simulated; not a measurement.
{"formula": "Ca3TaO6", "space_group": "C2/m", "property": "magnetic moments under pressure", "method": {"name": "r²SCAN, from cells of slightly less and more volume with the shape and atoms relaxed, at 0 K", "program": "dft", "known_error": "In our tests of r²SCAN on three strongly magnetic metals, the net moment's fall with pressure was within 12% of the measured one in two of them, but three times too small in YFe₂, and in 29 crystals whose d ln m/d ln V was 1 or more, another meta-GGA found no magnetic order in half, and typically differed by a factor of two in the rest."}, "notes": ["The values leave out spin–orbit coupling.", "The remaining notes are on the crystal's structure and ground state.", "r²SCAN can give a metal moments that are too large, or that the real one lacks, and can choose the wrong order."], "caution": "Some of these results are doubtful; see the notes after them.", "values": {"log_moment_slope_with_log_volume": 0.19, "hydrostatic_bulk_modulus_GPa": 116}, "structure": {"cell": {"a": 9.939, "b": 5.806, "c": 5.674, "beta": 123.5}, "sites": [["Ca", "2a", 0, 0, 0], ["Ca", "4i", 0.2475, 0, 0.7039], ["Ta", "2d", 0, 0.5, 0.5], ["O", "4i", 0.2776, 0, 0.1375], ["O", "8j", 0.0756, 0.2638, 0.3489]], "relaxed_in": "r²SCAN", "starting_structure": "a calculated one from the Alexandria database"}, "ground_state": {"method": "r²SCAN", "program": "dft", "energy_above_hull_meV_per_atom": 123, "magnetic_order": "ferromagnetic"}, "notes_on_the_results": {"notes": ["With 2% less and more volume (steps of 0.02 in ln V), and the shape and atoms relaxed, in the same magnetic order, the pressure changes by +2.42 and −2.21 GPa, which is a bulk modulus of 116 GPa. Each 1% of volume changes a by 0.38%, b by 0.34% and c by 0.19%, and the angles too.", "The integral of the spin density's size, which is 0.12 μB per atom, changes by −0.38% when squeezed and by +0.37% when stretched, so d ln m/d ln V is 0.19. The net moment doesn't change.", "Its elastic constants didn't settle whether the structure is mechanically stable, and these results are for it with its symmetry kept.", "The remaining notes are on the crystal's structure and ground state.", "The crystal's carriers and moments are those of holes in its anions' p bands. A functional without exact exchange spreads such holes too far, and so can a hybrid on the same symmetric structure. A real crystal would probably trap them, on single anions or in bonds between two, and not be a magnetic metal."]}, "run_times": {"this_property": ["r²SCAN relaxation in a fixed cell, 7 runs (10 atoms, 700 k-points, spin-polarised): from 18 s (2 steps) to 37 s (4 steps) on 16 vCPUs (AMD EPYC), summing to 3.4 min."]}}